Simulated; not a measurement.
{"series": "Pd in silicides, on a metal's site", "what_changes": "the host", "about": "These values are gathered from the members' own records, and the series may have further members that aren't given here. A pair of members is compared in the methods that have both. The methods disagree on it if two put it in opposite orders, each by more than any stated margin, and it's otherwise too close to tell if one is within that margin. Signs are counted likewise. A percentage is null where the mean size is within the margin. Agreement between methods doesn't show that they're right.", "quantities": [{"quantity": "the solution energy from the guest's element, with the replaced atom going to its own pure element, in eV", "methods_and_checks": [{"for": ["C49 TiSi₂ (Ti site)", "TiSi (Ti site)", "TiSi₂ (Ti site)", "CoSi₂ (Co site)", "NiSi (Ni site)", "NiSi₂ (Ni site)", "Ni₂Si (Ni site)", "Ni₃Si (Ni site)", "ZrSi₂ (Zr site)", "NbSi₂ (Nb site)", "MoSi₂ (Mo site)", "Mo₃Si (Mo site)", "CsCl-type RuSi (Ru site)", "RhSi (Rh site)", "TaSi₂ (Ta site)", "WSi₂ (W site)", "IrSi (Ir site)"], "about": "Calculated in the DFT code at 0 K, at r²SCAN's structures, which began from a learned potential's search. The other methods are single points. These solution energies haven't been checked against measurements."}, {"for": ["VSi₂ (V site)", "CoSi (Co site)"], "about": "The other methods are single points. These solution energies haven't been checked against measurements."}], "members": [{"member": "C49 TiSi₂ (Ti site)", "r²SCAN": 2.73, "PBEsol": 2.61, "RPBE": 2.37, "optB86b-vdW": 2.55}, {"member": "TiSi (Ti site)", "r²SCAN": 2.0, "PBEsol": 1.83, "RPBE": 1.73, "optB86b-vdW": 1.85}, {"member": "TiSi₂ (Ti site)", "r²SCAN": 1.7, "PBEsol": 1.5, "RPBE": 1.49, "optB86b-vdW": 1.54}, {"member": "VSi₂ (V site)"}, {"member": "CoSi (Co site)"}, {"member": "CoSi₂ (Co site)", "r²SCAN": 0.5, "PBEsol": 0.7, "RPBE": 0.61, "optB86b-vdW": 0.72}, {"member": "NiSi (Ni site)", "r²SCAN": 0.23, "PBEsol": 0.22, "RPBE": 0.18, "optB86b-vdW": 0.22}, {"member": "NiSi₂ (Ni site)", "r²SCAN": 0.86, "PBEsol": 0.72, "RPBE": 0.65, "optB86b-vdW": 0.71}, {"member": "Ni₂Si (Ni site)", "r²SCAN": 0.2, "PBEsol": 0.19, "RPBE": 0.12, "optB86b-vdW": 0.15}, {"member": "Ni₃Si (Ni site)", "r²SCAN": 0.49, "PBEsol": 0.43, "RPBE": 0.39, "optB86b-vdW": 0.42}, {"member": "ZrSi₂ (Zr site)", "r²SCAN": 2.6, "PBEsol": 2.65, "RPBE": 2.41, "optB86b-vdW": 2.59}, {"member": "NbSi₂ (Nb site)", "r²SCAN": 2.12, "PBEsol": 1.79, "RPBE": 1.83, "optB86b-vdW": 1.83}, {"member": "MoSi₂ (Mo site)", "note": "Its own record lists a doubt.", "r²SCAN": 2.37, "PBEsol": 2.05, "RPBE": 2.05, "optB86b-vdW": 2.03}, {"member": "Mo₃Si (Mo site)", "r²SCAN": 1.5, "PBEsol": 1.41, "RPBE": 1.37, "optB86b-vdW": 1.39}, {"member": "CsCl-type RuSi (Ru site)", "note": "Its own record lists a doubt.", "r²SCAN": 1.75, "PBEsol": 1.42, "RPBE": 1.45, "optB86b-vdW": 1.41}, {"member": "RhSi (Rh site)", "r²SCAN": 0.53, "PBEsol": 0.45, "RPBE": 0.48, "optB86b-vdW": 0.43}, {"member": "TaSi₂ (Ta site)", "r²SCAN": 2.15, "PBEsol": 1.81, "RPBE": 1.83, "optB86b-vdW": 1.84}, {"member": "WSi₂ (W site)", "note": "Its own record lists a doubt.", "r²SCAN": 2.08, "PBEsol": 1.79, "RPBE": 1.74, "optB86b-vdW": 1.75}, {"member": "IrSi (Ir site)", "r²SCAN": -0.02, "PBEsol": -0.17, "RPBE": -0.07, "optB86b-vdW": -0.14}]}, {"quantity": "the migration barrier of the guest and a vacancy as a pair, along the easiest direction, in eV"}, {"quantity": "the activation energy at a fixed concentration of vacancies, in eV"}, {"quantity": "the binding energy of the lowest pair of the guest and a vacancy, positive where they attract, in eV"}]}